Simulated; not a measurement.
{"subject": "A step of wet etching: the Sn–O bond of Sn(CH₃)(OH)₂–OSn(OH)₂CH₃, attacked in water by HF with H₃O⁺, with 3 further water molecules", "context": "The cluster is a free molecule that stands for one site of a tin-oxo resist, with no lattice to hold it. A metal starts with at most four neighbours here, fewer than it has in many solids, and so may react far more easily than its film. Its levels include its uptake of water, which is taken to be fast, so they aren't like for like with a nonmetal's. It can take up only the case's own few waters, which it shares with any second metal, so it may still have too few. The etchant is met in acidified HF. Clusters and etchants are crossed systematically, so this needn't be a workable etch, and one step's rate isn't a film's etch rate.", "cluster_smiles": "[CH3][Sn]([OH])([OH])[O:2][Sn:1]([CH3])([OH])[OH]", "etchant_smiles": "[FH:3].[OH3+]", "numbered_atoms": "1 is the centre, 2 leaves it, and 3 or an atom like it attacks. Protons on N, O, S and halogens are free to move, so the names are of the starting forms.", "total_charge": 1, "method": {"search": "A learned potential (OrbMol-v2), with a correction for the solvent that we fitted to DFT, searched at random for the complexes, intermediates and saddles, with protons passing directly or by way of the other molecules. It kept only paths on which the named etchant breaks the named bond, though a water may bind the centre too, and which leave the cluster's other bonds whole. So an attack by another of the molecules, on another bond or on a capping group may be faster. It also left out structures with a further bridge to a metal, which can be much lower. Most of that search ran on a quicker network that we taught to copy the potential, which then refined the lowest. A second search tried more of the waters on each metal, and other ways of sharing them and their protons, at the minima and saddles of the likelier paths, and a third did so again at those that then seemed to decide the barrier. DFT converged those that seemed clearly lower, and ωB97M-V chose among them. B3LYP-D4 binds each of a metal's ligands about 10 kJ/mol more weakly than ωB97M-V. That, and its liking for H₃O⁺, were then allowed for in choosing those forms, the paths and the side wells. All structures are closed shells, so no path by way of radicals, or of the solid's own electrons and holes, was searched.", "structures_and_vibrations": "B3LYP-D4 in PySCF, in a C-PCM continuum of water with SMD's radii (but at least 2 Å for metals), then converged the lowest candidates, followed each saddle downhill to both its ends by relaxations in short steps, and gave the vibrations, by differences of its forces. Its basis is def2-SVP on H to F, and def2-TZVP on heavier atoms without the main groups' f functions, with diffuse functions on N, chalcogens and halogens. Every structure, vibration and energy here is from DFT or beyond. ", "energies": "Final energies are single points by PySCF, in the def2-TZVPD basis with density fitting, in SMD's continuum of water at 25 °C, with SMD18's radii for Br and I and at least 2 Å for each metal. Elements past Kr have def2's scalar-relativistic core potentials, and there is no other relativity, no spin–orbit coupling and no counterpoise correction. The second continuum is C-PCM, with 1.2 times the van der Waals radii (1.32 Å for H, and at least 2.4 Å for metals) and no surface tensions. The values in a vacuum are on the same structures. There most ions with two or more negative charges don't bind their last electrons, which only the basis holds in. CCSD(T) is a composite estimate of its basis limit in a vacuum, with ωB97M-V's solvation energy added: Hartree–Fock in quadruple zeta, MP2's correlation extrapolated from triple and quadruple zeta (both by PySCF), and Psi4's DLPNO-CCSD(T) less its local MP2 in triple zeta, with its normal cut-offs, but for a tight one on pairs and looser ones on triples. The bases are jun-cc-pV(n+d)Z for H, B to F and Al to Cl, cc-pwCVnZ for the d block, and aug-cc-pwCVnZ less its highest diffuse shell for the heavier p block, with core potentials from Cu on. The d block's outer cores and the heavier p block's d shells are correlated, and other cores are frozen. On 14 small reactions of ours, the local approximation was 0.014 eV (0.6% of their mean size) from canonical CCSD(T) on average, and at most 0.04 eV (3%), and bound every complex a little too weakly.", "charges_and_bond_orders": "Charges, Wiberg's bond orders (both in intrinsic atomic orbitals) and frontier levels are ωB97M-V's in SMD. Atoms are numbered by their lines in that point's own structure, and angles are in degrees.", "free_energies": "A free energy adds to each method's energy the zero-point and thermal terms of a rigid rotor and harmonic oscillator, with Grimme's free-rotor entropy for soft modes, at 1 mol/L. Each state is the lowest arrangement that was found for it, with no symmetry number or entropy of conformers, so values are for one bond. Changes of conformer and of hydrogen bonds, the moves of protons away from an intermediate's centre or within the reactants' and products' complexes, and a metal's uptake of water are all taken to be fast.", "barriers_and_rates": "The barrier is the largest rise in free energy along the path, from the separate reactants, their complex, or any intermediate that is reached before that rise's top. B3LYP-D4, with estimated thermal terms, judges which minima off the path are so reached. But where such a minimum seemed deep enough to raise the barrier, and its way in lay within about 30 kJ/mol of that top, ωB97M-V at 25 °C settles it for all methods. Every method's barrier is along the path that is lowest by ωB97M-V, which needn't be its own lowest. Rates are Eyring's, with no tunnelling or recrossing. The continuum is that of pure water at 25 °C at every temperature, which is a rough stand-in for a hot or concentrated bath, and its own entropy is counted in the energy. Bringing molecules together costs a gas's entropy here, so a barrier from the separate reactants probably grows too fast with temperature, by roughly 15 kJ/mol in 100 K, and these rates give no reliable activation energy."}, "known_errors": "These calculations missed their check against measurements, in every method. On 31 measured rates of molecules in water, ωB97M-V's barriers are 13 kJ/mol (17%) off on average, which is over a hundredfold in rate. It orders 49 of 53 clearly different pairs of molecules' rates rightly, but its differences are about as far off as the measured ones are large. Against 19 etch rates of Si, Ge and their compounds, each taken as one site's barrier, it's 27 kJ/mol (30%) off, and orders only 16 of 21 clear pairs rightly, so it doesn't predict selectivities. Its 22 activation energies are 30 kJ/mol (51%) too low on average. No molecule tested an oxidation, fluoride's attack on Si, or any bond of Si or Ge but Si–O, and nothing tested HfO₂, ZrO₂, a low-k film or any III–V compound but AlN. For metals, ωB97M-V's barriers are 15 kJ/mol (29%) too low on average for eight exchanges on dissolved Al and Ga. Against nine etch rates of metals' oxides they are 44 (54%) too low, and order only 8 of 14 clear pairs rightly. In our own tests, three new searches in place of the one, with an earlier and less thorough way of following them up, moved 102 barriers by 4 kJ/mol (6%) on average, 13 of them by over 10, and by at most 26. Converging and vibrating the structures again in a triple-zeta basis on every atom moved 21 smaller cases' barriers by 1.2 kJ/mol (1.4%) on average, and by at most 4. The forces leave out the grid's response. Adding it, on a finer grid, moved 34 structures' free energies by 0.3 kJ/mol on average (0.4% of a typical barrier), and by at most 3.", "separate_reactants": {"about": "The zero of every level is the cluster alone at 1 mol/L, and the etchant together with its waters at 1 mol/L, each in the continuum. That leaves out the coming together of HF and H₃O⁺ from a dilute bath, whose free energy is +21 kJ/mol by ωB97M-V at 1 mol/L, from three waters round each. Its metal has taken up no more water there, so the other levels include any that it then binds.", "cluster": {"centre": "Sn6", "centre's_charge": 1.85, "centre's_neighbours": [{"atoms": "Sn6–O5", "group": "O(Sn), which leaves", "length_ang": 2.002, "bond_order": 0.67, "charge": -1.05, "hydrogen_bonds_accepted": 0}, {"atoms": "Sn6–C7", "group": "CH₃", "length_ang": 2.119, "bond_order": 0.88, "charge": -0.85, "angle_from_the_leaving_atom": 118}, {"atoms": "Sn6–O8", "group": "OH", "length_ang": 2.014, "bond_order": 0.66, "charge": -0.97, "hydrogen_bonds_accepted": 0, "angle_from_the_leaving_atom": 102}, {"atoms": "Sn6–O9", "group": "OH", "length_ang": 2.014, "bond_order": 0.66, "charge": -0.97, "hydrogen_bonds_accepted": 0, "angle_from_the_leaving_atom": 102}], "highest_filled_eV": -10.614, "lowest_empty_eV": 0.125}, "etchant_with_its_waters": {"molecules": "HF + H₃O⁺ + 3 H₂O", "highest_filled_eV": -12.274, "imaginary_modes_counted_as_real_per_cm": ["30i"]}}, "mechanism": "binding first: the metal takes a new group, beside its waters or in place of one, and the bond breaks afterwards", "lowest_path_found": [{"point": "the reactants' complex", "molecules": "Sn₂C₂H₁₈O₈²⁺ + F⁻ + H₂O", "free_energy_at_25_C_kJ_per_mol": {"ωB97M-V": -60.2, "PBE0-D3(BJ)": -48.7, "r²SCAN-D4": -65.6, "LC-ωPBE-D3(BJ)": -56.4, "ωB97M-V in C-PCM": -77.2}, "energy_without_thermal_terms_by_ωB97M-V_kJ_per_mol": -137.1, "centre": "Sn6", "centre's_charge": 1.86, "centre's_neighbours": [{"atoms": "Sn6–O5", "group": "O(Sn), which leaves", "length_ang": 1.975, "bond_order": 0.69, "charge": -0.99, "hydrogen_bonds_accepted": 1}, {"atoms": "Sn6–C7", "group": "CH₃", "length_ang": 2.118, "bond_order": 0.88, "charge": -0.84, "angle_from_the_leaving_atom": 128}, {"atoms": "Sn6–O8", "group": "OH", "length_ang": 2.026, "bond_order": 0.61, "charge": -0.88, "hydrogen_bonds_accepted": 1, "angle_from_the_leaving_atom": 104}, {"atoms": "Sn6–O9", "group": "OH₂", "length_ang": 2.204, "bond_order": 0.35, "charge": -0.76, "hydrogen_bonds_accepted": 0, "angle_from_the_leaving_atom": 86}, {"atoms": "Sn6–O13", "group": "OH₂", "length_ang": 2.267, "bond_order": 0.31, "charge": -0.75, "hydrogen_bonds_accepted": 0, "angle_from_the_leaving_atom": 89}], "imaginary_modes_counted_as_real_per_cm": ["20i"]}, {"point": "saddle 1", "what": "Between the two ends of its descents, Sn6–F10 forms and H26 moves from F10 to O14.", "unstable_mode_per_cm": "21i", "that_mode_mostly_changes": ["Sn6–F10"], "free_energy_at_25_C_kJ_per_mol": {"ωB97M-V": -52.1, "PBE0-D3(BJ)": -32.7, "r²SCAN-D4": -51.8, "LC-ωPBE-D3(BJ)": -43.1, "ωB97M-V in C-PCM": -64.2}, "energy_without_thermal_terms_by_ωB97M-V_kJ_per_mol": -123.8, "centre": "Sn6", "centre's_charge": 1.86, "centre's_neighbours": [{"atoms": "Sn6–O5", "group": "OH(Sn), which leaves", "length_ang": 2.056, "bond_order": 0.53, "charge": -0.84, "hydrogen_bonds_accepted": 0}, {"atoms": "Sn6–C7", "group": "CH₃", "length_ang": 2.12, "bond_order": 0.88, "charge": -0.83, "angle_from_the_leaving_atom": 126}, {"atoms": "Sn6–O8", "group": "OH", "length_ang": 2.047, "bond_order": 0.57, "charge": -0.88, "hydrogen_bonds_accepted": 1, "angle_from_the_leaving_atom": 93}, {"atoms": "Sn6–O9", "group": "OH", "length_ang": 2.018, "bond_order": 0.63, "charge": -0.89, "hydrogen_bonds_accepted": 1, "angle_from_the_leaving_atom": 102}, {"atoms": "Sn6–F10", "group": "FH", "length_ang": 2.969, "bond_order": 0.06, "charge": -0.6, "hydrogen_bonds_accepted": 0, "angle_from_the_leaving_atom": 72}, {"atoms": "Sn6–O13", "group": "OH₂", "length_ang": 2.473, "bond_order": 0.2, "charge": -0.73, "hydrogen_bonds_accepted": 0, "angle_from_the_leaving_atom": 80}], "other_changing_bonds": [{"atoms": "F10–H26", "length_ang": 1.073, "bond_order": 0.48}, {"atoms": "O14–H26", "length_ang": 1.297, "bond_order": 0.35}]}, {"point": "intermediate 1", "what": "an intermediate with the bond whole, and a new group other than water on the metal", "molecules": "Sn₂C₂H₁₆O₇F⁺ + 2 H₂O", "free_energy_at_25_C_kJ_per_mol": {"ωB97M-V": -97.3, "PBE0-D3(BJ)": -79.8, "r²SCAN-D4": -97.1, "LC-ωPBE-D3(BJ)": -91.5, "ωB97M-V in C-PCM": -117.5}, "energy_without_thermal_terms_by_ωB97M-V_kJ_per_mol": -175.9, "centre": "Sn6", "centre's_charge": 1.91, "centre's_neighbours": [{"atoms": "Sn6–O5", "group": "OH(Sn), which leaves", "length_ang": 2.182, "bond_order": 0.36, "charge": -0.86, "hydrogen_bonds_accepted": 0}, {"atoms": "Sn6–C7", "group": "CH₃", "length_ang": 2.123, "bond_order": 0.85, "charge": -0.86, "angle_from_the_leaving_atom": 94}, {"atoms": "Sn6–O8", "group": "OH", "length_ang": 2.025, "bond_order": 0.6, "charge": -0.87, "hydrogen_bonds_accepted": 1, "angle_from_the_leaving_atom": 84}, {"atoms": "Sn6–O9", "group": "OH", "length_ang": 2.038, "bond_order": 0.56, "charge": -0.85, "hydrogen_bonds_accepted": 2, "angle_from_the_leaving_atom": 82}, {"atoms": "Sn6–F10", "group": "F", "length_ang": 2.05, "bond_order": 0.44, "charge": -0.7, "hydrogen_bonds_accepted": 0, "angle_from_the_leaving_atom": 165}]}, {"point": "saddle 2", "what": "Between the two ends of its descents, Sn6–O5 breaks and H34 moves from O14 to O4.", "unstable_mode_per_cm": "105i", "that_mode_mostly_changes": ["O5–Sn6"], "free_energy_at_25_C_kJ_per_mol": {"ωB97M-V": -63.4, "PBE0-D3(BJ)": -43.3, "r²SCAN-D4": -65.4, "LC-ωPBE-D3(BJ)": -55.0, "ωB97M-V in C-PCM": -80.9}, "energy_without_thermal_terms_by_ωB97M-V_kJ_per_mol": -136.5, "centre": "Sn6", "centre's_charge": 1.9, "centre's_neighbours": [{"atoms": "Sn6–O5", "group": "OH(Sn), which leaves", "length_ang": 2.886, "bond_order": 0.09, "charge": -0.89, "hydrogen_bonds_accepted": 0}, {"atoms": "Sn6–O3", "group": "OH₂", "length_ang": 2.204, "bond_order": 0.35, "charge": -0.74, "hydrogen_bonds_accepted": 0, "angle_from_the_leaving_atom": 84}, {"atoms": "Sn6–C7", "group": "CH₃", "length_ang": 2.131, "bond_order": 0.82, "charge": -0.88, "angle_from_the_leaving_atom": 177}, {"atoms": "Sn6–O8", "group": "OH", "length_ang": 2.046, "bond_order": 0.57, "charge": -0.89, "hydrogen_bonds_accepted": 2, "angle_from_the_leaving_atom": 65}, {"atoms": "Sn6–F10", "group": "F", "length_ang": 2.037, "bond_order": 0.45, "charge": -0.69, "hydrogen_bonds_accepted": 0, "angle_from_the_leaving_atom": 77}, {"atoms": "Sn6–O14", "group": "OH", "length_ang": 2.053, "bond_order": 0.56, "charge": -0.87, "hydrogen_bonds_accepted": 1, "angle_from_the_leaving_atom": 73}], "other_changing_bonds": [{"atoms": "O4–H34", "length_ang": 1.033, "bond_order": 0.64}, {"atoms": "O14–H34", "length_ang": 1.519, "bond_order": 0.19}]}, {"point": "the products' complex", "molecules": "SnCH₁₀O₄F⁺ + SnCH₈O₄ + H₂O", "free_energy_at_25_C_kJ_per_mol": {"ωB97M-V": -82.0, "PBE0-D3(BJ)": -66.6, "r²SCAN-D4": -84.2, "LC-ωPBE-D3(BJ)": -76.8, "ωB97M-V in C-PCM": -98.7}, "energy_without_thermal_terms_by_ωB97M-V_kJ_per_mol": -159.0, "centre": "Sn6", "centre's_charge": 1.89, "centre's_neighbours": [{"atoms": "Sn6–O5", "group": "OH₂(Sn), which leaves", "length_ang": 4.166, "bond_order": 0, "charge": -0.74, "hydrogen_bonds_accepted": 0}, {"atoms": "Sn6–C7", "group": "CH₃", "length_ang": 2.126, "bond_order": 0.85, "charge": -0.85}, {"atoms": "Sn6–O8", "group": "OH", "length_ang": 2.024, "bond_order": 0.59, "charge": -0.87, "hydrogen_bonds_accepted": 1}, {"atoms": "Sn6–O9", "group": "OH₂", "length_ang": 2.16, "bond_order": 0.39, "charge": -0.74, "hydrogen_bonds_accepted": 0}, {"atoms": "Sn6–F10", "group": "F", "length_ang": 2.036, "bond_order": 0.45, "charge": -0.69, "hydrogen_bonds_accepted": 0}, {"atoms": "Sn6–O13", "group": "OH₂", "length_ang": 2.251, "bond_order": 0.31, "charge": -0.74, "hydrogen_bonds_accepted": 0}, {"atoms": "Sn6–O14", "group": "OH₂", "length_ang": 2.337, "bond_order": 0.26, "charge": -0.71, "hydrogen_bonds_accepted": 0}]}], "barrier": {"at_25_C_kJ_per_mol": {"ωB97M-V": 33.9, "PBE0-D3(BJ)": 36.5, "r²SCAN-D4": 31.6, "LC-ωPBE-D3(BJ)": 36.5, "ωB97M-V in C-PCM": 36.7}, "range_over_the_methods_kJ_per_mol": 5.1, "that_range_as_percent_of_ωB97M-V's_barrier": 15, "by_ωB97M-V_it_runs": "from intermediate 1 to saddle 2", "its_parts_by_ωB97M-V_kJ_per_mol": {"energy_in_a_vacuum": 44.2, "the_continuum": -4.8, "zero_point_energy": -4.8, "thermal_enthalpy": -0.2, "minus_T_times_entropy": -0.5}, "the_same_rise_by_the_structures'_B3LYP-D4_kJ_per_mol": 44.0}, "rates": [{"celsius": 25, "barrier_by_ωB97M-V_kJ_per_mol": 33.9, "log10_of_the_rate_per_second_with_1_mol_per_L_of_etchant_with_its_parts_together": {"ωB97M-V": 6.9, "PBE0-D3(BJ)": 6.4, "r²SCAN-D4": 7.3, "LC-ωPBE-D3(BJ)": 6.4, "ωB97M-V in C-PCM": 6.4}}, {"celsius": 80, "barrier_by_ωB97M-V_kJ_per_mol": 33.8, "log10_of_the_rate_per_second_with_1_mol_per_L_of_etchant_with_its_parts_together": {"ωB97M-V": 7.9, "PBE0-D3(BJ)": 7.5, "r²SCAN-D4": 8.2, "LC-ωPBE-D3(BJ)": 7.5, "ωB97M-V in C-PCM": 7.5}}], "other_minima": [{"point": "intermediate 2", "what": "an intermediate with the bond whole, and a new group other than water on the metal", "molecules": "Sn₂C₂H₁₄O₆F⁺ + 3 H₂O", "free_energy_at_25_C_kJ_per_mol": {"ωB97M-V": -86.7, "PBE0-D3(BJ)": -73.3, "r²SCAN-D4": -83.6, "LC-ωPBE-D3(BJ)": -78.8, "ωB97M-V in C-PCM": -99.4}, "energy_without_thermal_terms_by_ωB97M-V_kJ_per_mol": -168.9, "centre": "Sn6", "centre's_charge": 1.87, "centre's_neighbours": [{"atoms": "Sn6–O5", "group": "O(Sn), which leaves", "length_ang": 1.988, "bond_order": 0.68, "charge": -1.03, "hydrogen_bonds_accepted": 0}, {"atoms": "Sn6–C7", "group": "CH₃", "length_ang": 2.122, "bond_order": 0.86, "charge": -0.85, "angle_from_the_leaving_atom": 121}, {"atoms": "Sn6–O8", "group": "OH", "length_ang": 2.024, "bond_order": 0.61, "charge": -0.89, "hydrogen_bonds_accepted": 1, "angle_from_the_leaving_atom": 114}, {"atoms": "Sn6–O9", "group": "OH₂", "length_ang": 2.289, "bond_order": 0.29, "charge": -0.74, "hydrogen_bonds_accepted": 0, "angle_from_the_leaving_atom": 89}, {"atoms": "Sn6–F10", "group": "F", "length_ang": 2.078, "bond_order": 0.4, "charge": -0.66, "hydrogen_bonds_accepted": 1, "angle_from_the_leaving_atom": 89}]}], "ways_into_side_wells": [{"from": "intermediate 1", "to": "intermediate 2", "point": "saddle 3", "what": "Between the two ends of its descents, H24 moves from O5 to O12 and H29 moves from O12 to O11.", "unstable_mode_per_cm": "463i", "that_mode_mostly_changes": ["O12–H29", "O11–H29"], "free_energy_at_25_C_kJ_per_mol": {"ωB97M-V": -62.3, "PBE0-D3(BJ)": -57.4, "r²SCAN-D4": -70.6, "LC-ωPBE-D3(BJ)": -62.6, "ωB97M-V in C-PCM": -74.4}, "energy_without_thermal_terms_by_ωB97M-V_kJ_per_mol": -126.3, "centre": "Sn6", "centre's_charge": 1.89, "centre's_neighbours": [{"atoms": "Sn6–O5", "group": "O(Sn), which leaves", "length_ang": 1.991, "bond_order": 0.65, "charge": -0.99, "hydrogen_bonds_accepted": 1}, {"atoms": "Sn6–C7", "group": "CH₃", "length_ang": 2.121, "bond_order": 0.86, "charge": -0.85, "angle_from_the_leaving_atom": 127}, {"atoms": "Sn6–O8", "group": "OH₂", "length_ang": 2.295, "bond_order": 0.29, "charge": -0.75, "hydrogen_bonds_accepted": 0, "angle_from_the_leaving_atom": 84}, {"atoms": "Sn6–O9", "group": "OH", "length_ang": 2.025, "bond_order": 0.61, "charge": -0.86, "hydrogen_bonds_accepted": 1, "angle_from_the_leaving_atom": 107}, {"atoms": "Sn6–F10", "group": "F", "length_ang": 2.063, "bond_order": 0.41, "charge": -0.66, "hydrogen_bonds_accepted": 1, "angle_from_the_leaving_atom": 90}], "other_changing_bonds": [{"atoms": "O5–H24", "length_ang": 1.531, "bond_order": 0.18}, {"atoms": "O11–H29", "length_ang": 1.167, "bond_order": 0.46}, {"atoms": "O12–H24", "length_ang": 1.027, "bond_order": 0.66}, {"atoms": "O12–H29", "length_ang": 1.256, "bond_order": 0.38}]}], "net_reaction": {"about": "That bond's reaction with the neutral reagent, between separate molecules in the continuum with no explicit water, each at 1 mol/L but for water, which is pure. Against eight measured equilibria, ωB97M-V's net reactions are 28 kJ/mol (109%) too favourable for the four in which HF replaces a borate's OH, and 6 (47%) off on average for the rest. Against the NBS tables (Wagman et al., J. Phys. Chem. Ref. Data 11, Suppl. 2, 1982), ωB97M-V in SMD hydrates a lone HF 14 kJ/mol (43%) too weakly, and a water 4 kJ/mol (16%) too strongly, which by itself makes the side with HF too high.", "smiles": "F + [CH3][Sn]([OH])([OH])[O][Sn]([CH3])([OH])[OH] >> [CH3][Sn]([OH])([OH])[F] + [CH3][Sn]([OH])([OH])[OH]", "free_energy_at_25_C_kJ_per_mol": {"ωB97M-V": -47.1, "PBE0-D3(BJ)": -45.8, "r²SCAN-D4": -46.9, "LC-ωPBE-D3(BJ)": -49.8, "CCSD(T)": -39.0, "ωB97M-V in C-PCM": -39.1}, "energy_without_thermal_terms_by_ωB97M-V_kJ_per_mol": -20.6}, "other_saddles_or_held_points": {"about": "These are the structures' own B3LYP-D4 energies, with no thermal terms, above the reactants' complex. None is on the paths above.", "list": [{"between": ["intermediate 1", "an intermediate with the bond whole, and a new group other than water on the metal"], "is_a_saddle": true, "energy_kJ_per_mol": 37.7, "changing_bonds_ang": ["O–Sn 2.44", "O–H 1.24", "O–H 1.19"]}, {"between": ["the reactants' complex", "intermediate 2"], "is_a_saddle": true, "energy_kJ_per_mol": 40.1, "changing_bonds_ang": ["Sn–F 2.74"]}]}, "starts_in_the_search": 10518, "doubts": ["Some of these results are doubtful; see the notes after them."], "series": ["Sn(OH)–OSn(OH)₂CH₃, with OH or CH₃ on the centre, in which what changes is the number of CH₃ groups on the centre", "Sn(CH₃)(OH)₂–OSn(OH)₂CH₃ with each etchant"], "structures_ang": {"the separate cluster": ["C 0.478 3.279 -1.339", "Sn 0.606 1.478 -0.224", "O 2.333 0.437 -0.178", "O 0.247 1.536 1.766", "O -0.559 -0.029 -0.794", "Sn -0.592 -1.748 0.231", "C -1.932 -3.265 -0.394", "O 1.352 -2.274 0.199", "O -0.909 -1.100 2.112", "H 0.717 3.039 -2.384", "H 1.204 3.986 -0.918", "H -0.548 3.657 -1.242", "H 3.039 0.895 0.306", "H -0.329 2.275 2.018", "H -1.854 -4.095 0.322", "H -2.945 -2.843 -0.394", "H -1.639 -3.589 -1.401", "H 1.882 -1.450 0.131", "H -0.551 -0.188 2.183"], "the reactants' complex": ["C 3.506 -1.130 -0.538", "Sn 1.432 -0.700 -0.286", "O 1.516 0.812 -1.978", "O 0.925 -1.986 1.277", "O -0.498 -0.145 -0.348", "Sn -1.678 0.636 1.030", "C -3.776 0.419 1.224", "O -0.428 1.718 2.200", "O -1.802 2.398 -0.290", "F 0.151 2.847 -1.650", "O 0.783 -2.227 -1.827", "O -1.555 -1.203 -2.530", "O -1.167 -1.099 2.395", "O 1.853 1.041 1.105", "H 3.614 -1.839 -1.369", "H 4.032 -0.192 -0.756", "H 3.871 -1.573 0.398", "H 2.415 1.103 -2.200", "H 1.692 -2.250 1.807", "H -4.162 0.104 0.245", "H -3.976 -0.338 1.993", "H -4.184 1.398 1.508", "H -0.456 1.427 3.126", "H -0.946 2.611 -0.871", "H -0.308 -1.545 2.031", "H 1.046 1.362 1.621", "H 1.434 -2.386 -2.530", "H -1.853 -1.786 2.433", "H -1.520 -0.588 -3.277", "H -1.301 -0.666 -1.729", "H 0.951 1.665 -1.842", "H -2.081 3.222 0.142", "H -0.076 -1.963 -2.273", "H 2.550 0.853 1.756"], "saddle 1": ["C 1.419 0.029 -3.068", "Sn 1.148 -1.137 -1.296", "O 2.062 -0.139 2.325", "O 0.883 -1.944 0.711", "O -0.119 0.490 -0.418", "Sn -1.515 0.680 1.079", "C -3.507 1.371 0.859", "O -1.464 -1.318 1.521", "O -0.342 1.000 2.690", "F -2.664 -1.035 -1.056", "O 2.346 -2.776 -1.476", "O 2.844 -0.012 -0.210", "O -0.941 3.057 0.708", "O -0.659 -2.112 -1.713", "H 2.174 -0.466 -3.693", "H 0.454 0.074 -3.591", "H 1.752 1.037 -2.786", "H 2.574 -0.224 3.142", "H 1.419 -1.471 1.400", "H -3.607 1.779 -0.154", "H -4.172 0.512 1.011", "H -3.672 2.147 1.617", "H -2.122 -1.773 0.969", "H 0.144 1.354 -0.775", "H -1.334 3.456 -0.086", "H -1.762 -1.530 -1.360", "H 0.005 3.278 0.668", "H -0.080 -1.808 1.035", "H 2.685 0.099 0.768", "H 2.981 0.881 -0.569", "H 1.214 0.337 2.548", "H -0.286 1.940 2.924", "H 2.818 -2.746 -2.323", "H -0.675 -3.032 -1.403"], "intermediate 1": ["C 3.469 0.555 -1.143", "Sn 1.404 0.088 -0.895", "O 0.611 2.018 -1.649", "O 1.503 1.091 1.165", "O -0.571 -0.201 -0.339", "Sn -2.128 0.864 0.755", "C -3.644 -0.551 0.299", "O -1.602 2.414 -0.438", "O -0.805 0.663 2.291", "F -3.183 2.175 1.928", "O 1.680 -1.781 0.291", "O -1.263 -2.324 -1.900", "O 0.127 -1.892 2.380", "O 0.902 -0.937 -2.606", "H 3.752 0.315 -2.176", "H 3.606 1.625 -0.939", "H 4.043 -0.052 -0.430", "H -0.259 2.284 -1.179", "H 1.712 2.038 1.116", "H -3.306 -1.530 0.664", "H -4.569 -0.239 0.799", "H -3.769 -0.569 -0.791", "H -1.868 3.274 -0.077", "H -0.934 -1.004 -0.798", "H -0.234 -0.973 2.465", "H 1.105 -1.845 1.127", "H 2.597 -1.947 0.567", "H 0.597 -2.066 3.210", "H -1.047 -3.180 -1.501", "H -0.421 -2.011 -2.323", "H 1.226 2.767 -1.573", "H -1.079 1.151 3.085", "H 1.692 -1.231 -3.085", "H 0.654 1.010 1.700"], "saddle 2": ["C -0.224 -2.773 -2.748", "Sn 0.023 -1.430 -1.124", "O -0.714 2.227 -0.256", "O -2.089 -1.087 -0.600", "O 0.399 -0.853 0.758", "Sn -0.583 1.626 1.861", "C -1.208 3.475 2.715", "O 1.415 1.624 1.420", "O -0.117 0.467 -1.940", "F -0.233 0.482 3.509", "O -0.267 -3.480 0.205", "O 3.024 1.108 -0.691", "O 2.287 -1.321 -1.369", "O -2.226 0.483 1.407", "H -1.235 -3.196 -2.686", "H -0.095 -2.194 -3.672", "H 0.537 -3.560 -2.667", "H -0.455 1.505 -0.967", "H 1.935 1.511 2.231", "H -1.903 3.259 3.538", "H -0.321 4.003 3.092", "H -1.706 4.070 1.938", "H -2.605 -1.888 -0.412", "H -1.600 2.543 -0.500", "H 0.697 0.724 -2.401", "H 2.839 1.740 -1.403", "H 0.154 -3.405 1.078", "H 0.085 -4.296 -0.187", "H 2.417 1.366 0.052", "H 1.193 -0.293 0.819", "H 2.609 -1.535 -2.260", "H 2.628 -0.393 -1.148", "H -2.487 -0.041 2.183", "H -2.174 -0.470 0.224"], "the products' complex": ["C 0.198 -0.080 4.536", "Sn -0.228 -0.408 2.482", "O -2.554 -1.646 -0.339", "O -1.169 1.025 1.386", "O 1.585 0.865 1.826", "Sn 0.767 0.102 -2.187", "C -0.643 0.068 -3.778", "O 2.069 0.557 -0.706", "O -0.025 -1.550 -1.043", "F 2.206 -1.118 -2.953", "O 0.790 -1.806 1.407", "O -1.951 -1.525 2.285", "O -0.448 1.586 -1.009", "O 1.827 1.917 -3.207", "H 1.198 -0.484 4.744", "H 0.174 1.003 4.716", "H -0.565 -0.593 5.135", "H -2.400 -1.618 0.648", "H -2.121 0.837 1.341", "H -1.457 -0.608 -3.486", "H -1.020 1.088 -3.931", "H -0.133 -0.300 -4.678", "H 2.884 0.042 -0.812", "H -1.022 -1.548 -0.880", "H 1.764 0.777 0.831", "H 0.378 -1.674 -0.119", "H 1.492 1.815 2.007", "H 1.751 -1.680 1.463", "H -3.055 -0.842 -0.542", "H -1.874 -2.402 2.692", "H -0.715 1.341 -0.051", "H -1.265 1.861 -1.457", "H 2.305 2.496 -2.588", "H 1.256 2.503 -3.733"], "intermediate 2": ["C -1.044 -2.937 2.224", "Sn -0.423 -1.153 1.268", "O 0.064 0.601 2.146", "O 1.764 -1.711 1.632", "O 0.080 -0.962 -0.630", "Sn 0.385 0.697 -1.682", "C 2.057 0.886 -2.974", "O -0.849 2.228 -1.208", "O 1.532 1.552 0.104", "F -1.055 0.069 -3.043", "O -2.481 -0.389 0.852", "O -3.153 -0.867 -1.662", "O 3.612 -0.172 0.382", "O -2.066 2.215 1.174", "H -2.134 -2.900 2.344", "H -0.742 -3.774 1.582", "H -0.535 -2.987 3.195", "H -0.680 1.237 2.123", "H 2.025 -1.793 2.564", "H 2.294 1.955 -3.060", "H 2.893 0.341 -2.517", "H 1.794 0.461 -3.951", "H -1.568 2.275 -1.859", "H -3.948 -0.390 -1.946", "H 3.921 -0.534 -0.465", "H -2.763 -0.564 -0.100", "H -2.521 0.601 0.973", "H 4.415 0.037 0.884", "H 2.460 -1.150 1.192", "H -2.422 -0.521 -2.230", "H 1.034 1.333 0.944", "H 2.382 1.052 0.195", "H -2.707 2.935 1.261", "H -1.620 2.327 0.288"], "saddle 3": ["C 2.341 2.460 -1.573", "Sn 0.774 1.026 -1.622", "O 2.438 -0.659 -1.410", "O 0.179 -0.129 -3.152", "O 0.109 0.260 0.111", "Sn -1.611 -0.657 0.516", "C -2.835 -1.724 -0.848", "O -2.559 1.361 -0.027", "O -2.093 -0.188 2.425", "F -0.558 -2.234 1.328", "O -0.009 0.108 3.880", "O 1.658 0.343 2.140", "O -0.944 2.192 -1.824", "O 1.764 -2.732 0.112", "H 1.912 3.445 -1.794", "H 2.779 2.439 -0.566", "H 3.090 2.178 -2.325", "H 3.269 -0.334 -1.028", "H 2.165 -1.442 -0.845", "H -2.625 -1.322 -1.848", "H -3.882 -1.549 -0.569", "H -2.579 -2.789 -0.786", "H -3.477 1.307 -0.337", "H 1.085 0.329 1.288", "H -2.003 1.758 -0.796", "H 0.849 -0.800 -3.360", "H 0.142 -0.708 4.388", "H -1.303 2.165 -2.725", "H 0.831 0.222 3.077", "H 2.071 1.221 2.184", "H -0.882 -0.021 3.350", "H -2.649 0.607 2.467", "H 0.900 -2.584 0.566", "H 1.650 -3.550 -0.396"]}, "notes_on_the_results": {"doubts": ["For saddle 1: the surface is so flat that the vibrations don't confirm it as a saddle."]}, "run_times": ["search by a learned potential (OrbMol-v2) plus a model of solvation (34 atoms): 926 s on 32 vCPUs (AMD EPYC).", "convergence of saddles, with the descents to their ends, by B3LYP-D4 in C-PCM water, in PySCF, 12 runs (34 atoms): 759 to 3,339 s each on 16 vCPUs (AMD EPYC, Intel Xeon).", "relaxation of the lowest candidates by B3LYP-D4 in C-PCM water, in PySCF, 9 runs (34 atoms): 127 to 1,313 s each on 16 vCPUs (AMD EPYC, Intel Xeon).", "search by a learned potential (OrbMol-v2) plus a model of solvation, 6 runs (11 to 34 atoms): 76 to 2,287 s each on 16 vCPUs (AMD EPYC, Intel Xeon).", "vibrations by B3LYP-D4 in C-PCM water, in PySCF, 11 runs (34 atoms): 1,014 to 1,462 s each on 32 vCPUs (AMD EPYC, Intel Xeon).", "def2-TZVPD single points in PySCF, in four functionals in SMD water, and in ωB97M-V also in C-PCM and a vacuum, 19 runs (34 atoms): 964 to 1,690 s each on 8 vCPUs (AMD EPYC, Intel Xeon).", "relaxation of the lowest candidates by B3LYP-D4 in C-PCM water, in PySCF (19 atoms): 281 s on 8 vCPUs (AMD EPYC).", "vibrations by B3LYP-D4 in C-PCM water, in PySCF (19 atoms): 412 s on 16 vCPUs (Intel Xeon).", "relaxation of the lowest candidates by B3LYP-D4 in C-PCM water, in PySCF, 8 runs (2 to 15 atoms): 12 to 165 s each on 4 vCPUs (AMD EPYC, Intel Xeon).", "vibrations by B3LYP-D4 in C-PCM water, in PySCF, 4 runs (2 to 15 atoms): 7 to 311 s each on 4 vCPUs (AMD EPYC, Intel Xeon).", "search by a learned potential (OrbMol-v2) plus a model of solvation, 2 runs (2 to 10 atoms): 11 to 153 s each on 4 vCPUs (AMD EPYC).", "def2-TZVPD single points in PySCF, in four functionals in SMD water, and in ωB97M-V also in C-PCM and a vacuum, 5 runs (2 to 19 atoms): 11 to 623 s each on 4 vCPUs (AMD EPYC, Intel Xeon)."]}